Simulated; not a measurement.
{"formula": "CaSiO3", "space_group": "P2_1/m", "property": "band gap under pressure", "method": {"name": "r²SCAN, from cells of slightly less and more volume with the shape and atoms relaxed, at 0 K", "program": "dft", "known_error": "In our tests of r²SCAN on nine mostly stiff crystals without moments, the gap's dE/d ln V was on average 1.0 eV from the measured one and its dE/dP 7 meV per GPa, though a soft crystal's error per GPa can be many times that."}, "notes": ["The remaining notes are on the crystal's structure and ground state.", "The gap in r²SCAN is typically 20 to 30% too narrow, by our tests."], "caution": "The crystal's structure or ground state is in some doubt; see the notes after the results.", "structure": {"cell": {"a": 7.03, "b": 6.972, "c": 8.078, "beta": 97.02}, "sites": [["Ca", "2e", 0.0098, 0.25, 0.0105], ["Ca", "2e", 0.0943, 0.25, 0.6248], ["Ca", "2e", 0.6379, 0.25, 0.2958], ["Si", "2e", 0.5165, 0.25, 0.8616], ["Si", "4f", 0.2452, 0.0185, 0.3263], ["O", "2e", 0.2929, 0.25, 0.8767], ["O", "2e", 0.2988, 0.25, 0.3376], ["O", "2e", 0.6715, 0.25, 0.0242], ["O", "4f", 0.059, 0.517, 0.1944], ["O", "4f", 0.2051, 0.5462, 0.5085], ["O", "4f", 0.4414, 0.5634, 0.2611]], "relaxed_in": "r²SCAN", "starting_structure": "a calculated one from the Open Quantum Materials Database"}, "values": {"gap_slope_with_pressure_meV_per_GPa": 56.0, "gap_slope_with_log_volume_eV": -5.32, "least_direct_gap_slope_with_log_volume_eV": -5.7, "hydrostatic_bulk_modulus_GPa": 94.9}, "measured": ["Measured on CaSiO3 (perovskite, Pm-3m): bulk modulus 246 GPa (third-order Birch-Murnaghan fit, X-ray diffraction compression).", "Measured on CaSiO3 (perovskite, Pm-3m): bulk modulus 232 GPa (X-ray diffraction compression)."], "ground_state": {"method": "r²SCAN", "program": "dft", "energy_above_hull_meV_per_atom": 56, "band_gap_eV": 5.17, "magnetic_order": "none"}, "notes_on_the_results": {"notes": ["With 2% less and more volume (steps of 0.02 in ln V), and the shape and atoms relaxed, the pressure changes by +1.99 and −1.81 GPa, which is a bulk modulus of 94.9 GPa. Each 1% of volume changes a by 0.40%, b by 0.27% and c by 0.34%, and the angles too.", "The r²SCAN gap changes by +107 meV when squeezed and by −106 meV when stretched, so dE/d ln V is −5.32 eV and dE/dP is 56.0 meV per GPa.", "The least direct gap changes by +115 meV when squeezed and by −114 meV when stretched, so its dE/d ln V is −5.70 eV and its dE/dP is 60.1 meV per GPa.", "The remaining notes are on the crystal's structure and ground state.", "The crystal's relaxation began in space group P-1 with 30 atoms in the primitive cell, and ended within 0.03 Å of the higher symmetry of space group P2_1/m.", "The crystal lies 56 meV per atom above another structure of this formula, a measured one (COD 9005777) in space group P-1."]}, "run_times": {"this_property": ["r²SCAN relaxation in a fixed cell, 11 runs (30 atoms, 108 k-points): from 20 s (4 steps) to 88 s (5 steps) on 16 vCPUs, summing to 9.8 min.", "r²SCAN single point with band energies, 3 runs (30 atoms): from 14 s (24 k-points, bands at 35 k-points) to 20 s (30 k-points, bands at 77 k-points) on 16 vCPUs (Intel Xeon), summing to 49 s.", "Together these used 2.8 vCPU-hours."]}}